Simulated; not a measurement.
{"formula": "PbS", "space_group": "Fm-3m", "property": "a dopant's or impurity's charge states, levels and formation energy", "of": {"defect": "Ge on S's site"}, "series": ["Guests on S's site in PbS (Fm-3m)", "Ge on S's site in different crystals"], "results": {"r²SCAN+rVV10": {"method": {"name": "r²SCAN+rVV10 supercell at one k-point, searched from several starting structures in PBEsol, corrected for its size, and set against HSE06's band edges, with the energies of the states that are stable or nearly so from a larger supercell of 128 atoms at four k-points", "program": "VASP 6.6.1 for the supercells and the alignment of the band edges, and our DFT code for the host's permittivities, gap in HSE06 and competing phases, with our own scripts for the search, the relaxations and the size correction", "known_error": "As it's run here, against 16 measured levels of s and p elements on a site (12 in Si or Ge), this method was 0.09 eV off on average, or 7% of the gap (34% at worst), where guessing mid-gap is 31% off. That passed our mark. It gave no value for 2 more. For impurities of all sorts it missed our pass mark in Ge, since it lacked over a fifth of the levels and it often mistook the change from one guest to another: 29 levels were 24% of the gap off on average, and mostly too high. The tests of the method as it's run here weren't blind: the calculation, and our rules for which values count, were refined after results on those cases had been seen, though nothing was fitted to them. Formation energies were checked only for 8 interstitial 3d metals in Si, and were 0.43 eV (16%) from measured ones on average, and mostly too low.", "formation_energies": "They are VASP's, all lowered by 0.01 eV, which is our DFT code's difference from it on single points at a charge of −2, each with its own elements. That is because VASP's PAW files here are lighter."}, "values": {"host_band_gap_in_HSE06_eV": 0.8, "stable_charges": [0, -1, -2], "further_charges_may_be_stable": true, "transition_levels": [{"charges": "0/-1", "above_valence_band_eV": null, "below_conduction_band_eV": null}, {"charges": "-1/-2", "above_valence_band_eV": 0.2, "below_conduction_band_eV": 0.6}], "formation_energy_with_fermi_level_at_valence_band_top_eV": {"+2": 2.24, "0": null, "-1": 2.16, "-2": 2.36}, "formation_energy_with_fermi_level_in_mid_gap_eV": 1.56, "growth_for_these_energies": {"favours_the_defect": "most", "chemical_potentials_from_elements_at_0_K_eV": {"Ge": 0.0, "S": -1.34}, "in_equilibrium_with": ["elemental Ge", "elemental Pb"]}, "unpaired_electrons": {"-1": 1, "-2": 0}}, "bader_charges": {"method": "Bader's partition of r²SCAN+rVV10's density in our DFT code, on VASP's structures and spins, in units of e. They are usually much smaller than formal charges.", "by_the_cell's_charge": {"−1": {"guest": -0.74, "atom_that_it_replaces": -1.06, "nearest_neighbours": [{"element": "Pb", "count": 6, "mean_charge": 0.89, "in_the_perfect_crystal": 1.06}]}, "−2": {"guest": -0.88, "atom_that_it_replaces": -1.06, "nearest_neighbours": [{"element": "Pb", "count": 6, "mean_charge": 0.86, "in_the_perfect_crystal": 1.06}]}}}, "second_code": {"method": "Our DFT code repeated the stable states in r²SCAN+rVV10 as single points on VASP's structures and spins, with its own PAW files and its own energies of the elements. It then searched each for a lower electronic state, with the spin free and the atoms held. The structures, the band edges, any change in a larger supercell and any hydrogen-like estimate are taken from the first calculation, so those aren't checked.", "levels_above_valence_band": {"(−1/−2)": {"VASP_eV": 0.2, "dft_eV": 0.19, "difference_as_percent_of_the_gap": -1.6}}, "formation_energy_from_the_elements_in_mid_gap": {"VASP_eV": 2.9, "dft_eV": 2.89, "difference_as_percent": -0.2}, "search_by_charge": {"−1": "It found no state more than 0.05 eV lower.", "−2": "It found no state more than 0.05 eV lower."}}}, "HSE06": {"method": {"name": "HSE06 supercell at one k-point, with the atoms relaxed from where r²SCAN+rVV10 left them after a search in PBEsol, and corrected for its size, with r²SCAN+rVV10's changes of energy in a larger supercell of 128 atoms at four k-points", "program": "Our DFT code, after the semilocal runs in VASP 6.6.1, with our own scripts for the search, the relaxations and the size correction", "known_error": "As it's run here, against 18 measured levels of s and p elements on a site (13 in Si or Ge), this method was 0.08 eV off on average, or 9% of the gap (36% at worst), and mostly too high, where guessing mid-gap is 32% off. That passed our mark. For impurities of all sorts it missed our pass mark in Ge, since it lacked over a fifth of the levels and it often mistook the change from one guest to another: 30 levels were 24% of the gap off on average, and mostly too high. The tests of the method as it's run here weren't blind: the calculation, and our rules for which values count, were refined after results on those cases had been seen, though nothing was fitted to them."}, "values": {"host_band_gap_eV": 0.8, "stable_charges": [2, -1, -2], "further_charges_may_be_stable": true, "transition_levels": [{"charges": "+2/-1", "above_valence_band_eV": 0.08, "below_conduction_band_eV": 0.72}, {"charges": "-1/-2", "above_valence_band_eV": 0.16, "below_conduction_band_eV": 0.64}], "capture_of_a_carrier": {"check_of_the_relaxation_energy": {"method": "r²SCAN+rVV10 in VASP, on its own structures, corrected for each cell's size", "in_the_first_supercell_at_one_k_point_eV": 0.16, "in_128_atoms_with_four_k_points_eV": 0.21}, "charge_before": -1, "captures": "electron", "zero_phonon_line_eV": 0.64, "relaxation_energy_eV": 0.2, "mean_phonon_energy_meV": 16, "huang_rhys_factor": 13.0, "classical_barrier_to_nonradiative_capture_eV": 0.24, "emission_peak_if_radiative_eV": 0.44, "emission_width_at_300_K_eV": 0.24}}}, "DD-RSH-CAM": {"method": {"name": "DD-RSH-CAM supercell at one k-point, with the atoms relaxed from where r²SCAN+rVV10 left them after a search in PBEsol, and corrected for its size, with r²SCAN+rVV10's changes of energy in a larger supercell of 128 atoms at four k-points", "program": "Our DFT code, after the semilocal runs in VASP 6.6.1, with our own scripts for the search, the relaxations and the size correction", "known_error": "As it's run here, against 16 measured levels of s and p elements on a site (13 in Si or Ge), this method was 0.10 eV off on average, or 10% of the gap (42% at worst), and mostly too high, where guessing mid-gap is 31% off. That passed our mark. It gave no value for 2 more. For impurities of all sorts it missed our pass mark in Ge, since it lacked over a fifth of the levels and it often mistook the change from one guest to another: 30 levels were 23% of the gap off on average, and mostly too high. The tests of the method as it's run here weren't blind: the calculation, and our rules for which values count, were refined after results on those cases had been seen, though nothing was fitted to them."}, "values": {"host_band_gap_eV": 0.59, "stable_charges": [0, -1, -2], "further_charges_may_be_stable": true, "transition_levels": [{"charges": "0/-1", "above_valence_band_eV": null, "below_conduction_band_eV": null}, {"charges": "-1/-2", "above_valence_band_eV": 0.1, "below_conduction_band_eV": 0.49}]}}}, "formation_energy_from_the_elements_in_mid_gap": {"about": "The guest comes from its element at 0 K, and any atom that it replaces returns to its own, so no compound limits their chemical potentials. The Fermi level is in the middle of HSE06's gap, and each method has its own lowest charge there. The elements have r²SCAN's structures and magnetic orders in each method, but for weak moments and moves worth under 0.05 eV, and any change that r²SCAN found in a larger supercell is added in each. Unless it's noted otherwise, the r²SCAN and rev-vdW-DF2 values are VASP's, shifted by our DFT code's difference from it on single points in r²SCAN. The HSE06 value comes from the same code and supercells as its levels, with no dispersion forces. The rev-vdW-DF2 value comes from single points in VASP on r²SCAN's structures and spins, at each charge within 0.5 eV of the lowest in r²SCAN. HSE06's and rev-vdW-DF2's formation energies haven't been checked against measurements.", "r²SCAN+rVV10": {"program": "VASP, shifted towards our DFT code", "charge": -2, "energy_eV": 2.89}, "HSE06": {"program": "our DFT code", "charge": -2, "energy_eV": 2.85, "by_charge_with_fermi_level_at_valence_band_top_eV": {"+2": 3.25, "−1": 3.49, "−2": 3.65}}, "rev-vdW-DF2": {"program": "VASP, shifted towards our DFT code", "charge": -2, "energy_eV": 2.58}, "agreement": {"on_the_sign": "they agree", "spread_eV": 0.31, "spread_as_percent_of_the_mean_size": 11}}, "explaining_quantities": {"about": "These are for the first supercell, and the charges that came out stable, except those whose energy is only an estimate. Each functional relaxes from the last one's structure, and stops once it's predicted to gain under 8 meV more (16 in r²SCAN, after its first step), so distances may be a few hundredths of an Å off its own minimum, or still the last one's. One k-point can split bonds that should be equal, by as much as 6% for a soft centre in a narrow gap, and so a splitting of that size doesn't show a real distortion. A guest's move off its site may be false too. Orbitals are Kohn–Sham ones at the supercell's one k-point, which misses the band edges, and count from that functional's own valence-band top with no correction for the cell's charge, so they aren't transition levels. The nearest atoms needn't all be bonded.", "host_band_edges_on_r²SCAN+rVV10's_structure_with_the_mean_potentials_aligned": {"r²SCAN+rVV10": {"valence_band_top_eV": 0.0, "conduction_band_bottom_eV": 0.6}, "HSE06": {"valence_band_top_eV": -0.15, "conduction_band_bottom_eV": 0.66}}, "host_static_permittivity_in_r²SCAN_principal_values": [217.1, 217.1, 217.1], "r²SCAN+rVV10": {"moments_and_shares": "within VASP's atomic spheres", "nearest_atoms_of_the_replaced_atom_Å": {"Pb": [2.97, 2.97, 2.97, 2.97, 2.97, 2.97]}, "by_charge": {"-1": {"nearest_atoms_Å": {"Pb": [2.87, 2.88, 2.88, 2.89, 2.89, 2.91]}, "guest_off_its_site_Å": 0.01, "largest_move_of_a_host_atom_Å": 0.11, "the_cell's_moment_μB": 1, "moment_on_the_guest_μB": 0.14, "highest_filled_orbital": {"eV": 0.0, "percent_on_the_guest": 15}, "lowest_empty_orbital": {"eV": 0.3, "percent_on_the_guest": 17}}, "-2": {"nearest_atoms_Å": {"Pb": [2.86, 2.86, 2.86, 2.86, 2.87, 2.87]}, "guest_off_its_site_Å": 0.0, "largest_move_of_a_host_atom_Å": 0.11, "the_cell's_moment_μB": 0, "highest_filled_orbital": {"eV": 0.13, "percent_on_the_guest": 16}, "lowest_empty_orbital": {"eV": 0.94, "percent_on_the_guest": 1}}}}, "HSE06": {"moments_and_shares": "Hirshfeld's and Voronoi's, in our DFT code", "nearest_atoms_of_the_replaced_atom_Å": {"Pb": [2.97, 2.97, 2.97, 2.97, 2.97, 2.97]}, "by_charge": {"+2": {"nearest_atoms_Å": {"S": [2.31], "Pb": [2.82, 2.93, 3.15, 3.17, 3.58]}, "guest_off_its_site_Å": 0.83, "largest_move_of_a_host_atom_Å": 1.07, "the_cell's_moment_μB": 0, "highest_filled_orbital": {"eV": -0.44, "percent_on_the_guest": 25}, "lowest_empty_orbital": {"eV": 0.66, "percent_on_the_guest": 31}}, "-1": {"nearest_atoms_Å": {"Pb": [2.89, 2.9, 2.9, 2.91, 2.91, 2.92]}, "guest_off_its_site_Å": 0.0, "largest_move_of_a_host_atom_Å": 0.1, "the_cell's_moment_μB": 1, "moment_on_the_guest_μB": 0.24, "highest_filled_orbital": {"eV": 0.03, "percent_on_the_guest": 19}, "lowest_empty_orbital": {"eV": 0.57, "percent_on_the_guest": 21}}, "-2": {"no_atom_moved_in_this_functional": true, "nearest_atoms_Å": {"Pb": [2.86, 2.86, 2.86, 2.86, 2.87, 2.87]}, "guest_off_its_site_Å": 0.0, "largest_move_of_a_host_atom_Å": 0.11, "the_cell's_moment_μB": 0, "highest_filled_orbital": {"eV": 0.11, "percent_on_the_guest": 18}, "lowest_empty_orbital": {"eV": 1.16, "percent_on_the_guest": 1}}}}, "DD-RSH-CAM": {"moments_and_shares": "Hirshfeld's and Voronoi's, in our DFT code", "nearest_atoms_of_the_replaced_atom_Å": {"Pb": [2.97, 2.97, 2.97, 2.97, 2.97, 2.97]}, "by_charge": {"-1": {"nearest_atoms_Å": {"Pb": [2.9, 2.9, 2.92, 2.91, 2.92, 2.92]}, "guest_off_its_site_Å": 0.0, "largest_move_of_a_host_atom_Å": 0.1, "the_cell's_moment_μB": 1, "moment_on_the_guest_μB": 0.22, "highest_filled_orbital": {"eV": -0.01, "percent_on_the_guest": 18}, "lowest_empty_orbital": {"eV": 0.49, "percent_on_the_guest": 19}}, "-2": {"nearest_atoms_Å": {"Pb": [2.88, 2.88, 2.88, 2.88, 2.89, 2.89]}, "guest_off_its_site_Å": 0.0, "largest_move_of_a_host_atom_Å": 0.1, "the_cell's_moment_μB": 0, "highest_filled_orbital": {"eV": 0.08, "percent_on_the_guest": 18}, "lowest_empty_orbital": {"eV": 0.97, "percent_on_the_guest": 2}}}}}, "structure": {"host": {"relaxed_in": "r²SCAN+rVV10", "relaxed_by": "our DFT code", "cell": {"a": 5.942}, "sites": [["Pb", "4a", 0, 0, 0], ["S", "4b", 0.5, 0.5, 0.5]], "starting_structure": "a measured one from the Crystallography Open Database"}, "defect_in_r²SCAN+rVV10": {"supercell_vectors_Å": [[8.913, 0.0, -8.913], [0.0, 8.913, -8.913], [8.913, 8.913, 0.0]], "the_16_nearest_atoms_from_the_guest_by_charge_Å": {"-1": [["Pb", 2.87, -0.01, -0.06], ["Pb", -0.06, 0.0, 2.88], ["Pb", -0.02, 2.88, -0.01], ["Pb", -0.01, -2.89, -0.02], ["Pb", -2.89, 0.01, 0.02], ["Pb", 0.02, 0.0, -2.91], ["S", -2.95, 0.01, 2.96], ["S", 2.97, 0.0, -2.96], ["S", -0.01, -2.97, 3.0], ["S", -2.99, 2.98, 0.01], ["S", -3.0, -2.97, 0.01], ["S", 0.01, 2.98, -3.0], ["S", 3.0, -2.97, -0.01], ["S", 3.0, 2.98, -0.01], ["S", 0.01, -2.99, -3.0], ["S", -0.01, 2.99, 3.0]], "-2": [["Pb", 2.86, 0.0, -0.02], ["Pb", -0.02, 0.0, 2.86], ["Pb", 0.01, 0.0, -2.86], ["Pb", -2.86, 0.0, 0.01], ["Pb", 0.0, -2.87, 0.0], ["Pb", -0.01, 2.87, -0.01], ["S", -2.98, 0.01, -2.98], ["S", 2.98, 0.0, 2.98], ["S", -3.0, -2.99, 0.02], ["S", 0.02, -2.99, -3.0], ["S", 3.0, 2.99, -0.02], ["S", -0.02, -2.99, 3.01], ["S", -0.02, 3.0, 3.0], ["S", 0.02, 3.0, -3.0], ["S", 3.01, -2.99, -0.02], ["S", -3.0, 3.0, 0.02]]}}}, "notes": {"on all the methods": ["Charges from +2 to −2 were calculated, in a supercell of 54 atoms whose images lie 12.6 Å apart. There, at one mean-value k-point, away from Γ, VASP relaxed 58 defect structures with PBEsol, and then, with r²SCAN+rVV10, the best at each charge that the defect held. A relaxation stops, often at its first step in the second functional, once it is predicted to gain under 4 meV more in the first or 8 meV in the second (16 after its first step), and that gain is counted. One that runs out of steps may have up to 50 meV left. The size correction (after Kumagai and Oba) uses a static permittivity of over 200. Of the structures in PBEsol, 36 began from random distortions, at charges of +2, +1, 0, −1 and −2, and two of these came to no usable end. Where PBEsol left other forms near the best there, the lowest few were relaxed in r²SCAN+rVV10 too. Last, six in PBEsol began from the best structure of a nearby charge. That stage found no clearly lower state that is counted. Since the first supercell's size can decide between close structures, one more of them, at a charge of +1, was relaxed in r²SCAN+rVV10 in a larger one too. No clearly lower state came of that.", "Only the nearest neighbours are listed, so longer bonds may be left out.", "Every value leaves out spin–orbit coupling, which in r²SCAN+rVV10 narrows the host's gap by 0.48 eV (82%).", "The host was relaxed with its symmetry kept. On a coarser k-mesh that both codes took, VASP's gap with the supercell's PAW files differs from our DFT code's in HSE06 by +0.011 eV (+1.4%), and in DD-RSH-CAM by +0.051 eV (+8.7%). The conduction-band bottom is set by our DFT code's gap, so depths below it from VASP's cells would change by as much against VASP's own.", "DD-RSH-CAM's share of exact exchange comes from the electronic permittivity in r²SCAN, and wasn't made self-consistent. Fitted to the screening in the random-phase approximation on r²SCAN's bands, its inverse range is 1.22 Å⁻¹.", "Spin–orbit coupling closes the host's gap in r²SCAN, or nearly does, and may invert its bands, so that gap's change may understate how far the edges move.", "The search can still miss a lower structure. In 91 settled defects of a random sample, twelve further random starting structures at each charge that they held lowered the least energy at some Fermi level by over 0.1 eV in 11, in r²SCAN's first supercell. The median of those falls was 0.4 eV (17% of the gap), and the largest 1.9 eV. Counting unstable charges too, 27 of 424 states fell by over 0.1 eV. This record's values include no such further random structures.", "To scale any error here, 0.1 eV is 12% of this crystal's gap in HSE06. The tests and other runs of ours that the methods' notes cite mostly used earlier builds of the programs."], "on r²SCAN+rVV10": ["Aligned by the mean electrostatic potential, HSE06's valence-band top lies 0.15 eV below r²SCAN+rVV10's, and its conduction-band bottom 0.06 eV above r²SCAN+rVV10's, whose gap is 0.60 eV with the supercell's settings. Unless it is said below, a deep level stays put while those edges move, so its depth changes by that edge's shift.", "With r²SCAN+rVV10, VASP also relaxed the states that are stable or nearly so in a larger supercell, of 128 atoms whose images lie 16.8 Å apart, and corrected them likewise. That changed their energies by +0.51 eV at +2, +0.35 eV at +1, +0.32 eV at 0, +0.12 eV at −1 and −0.08 eV at −2. In that cell they and the perfect crystal were last relaxed with four k-points in place of one, which by itself changed their energies by up to 0.03 eV, except that a state with a trapped or a widely spread carrier kept one, and takes that change from a state without it. The results include those changes, while the structures and the relaxation that follows a capture are the first cell's. Any other charge takes the change of the nearest one that was repeated. Counting from the valence-band top, the first cell alone gave (+1/−1) at 0.11 eV; (−1/−2) at 0.40 eV. A still larger cell might move (−1/−2) by up to as much again, either way.", "Where one more hole or electron leaves the structure and the other spins much as they were, the number of such carriers that are taken to move with their band edge grows by at most one, and beyond the stable charges it doesn't fall. ", "The level (0/−1) isn't given: a further hole may well be held like the one before it, but this method can't show how deeply. It isn't known whether the defect can turn positive.", "At a charge of −2, it has 6 Pb at 2.86 Å, where S had 6 Pb at 2.97 Å. At a charge of −1, with one unpaired electron, it has 6 Pb at 2.87 to 2.91 Å, where S had 6 Pb at 2.97 Å.", "At a charge of +2 it or the atoms near it can rearrange, but the best such structure that was found misses being stable by 0.09 eV where it comes nearest: it has 1 S at 2.34 Å and 4 Pb at 2.81 to 3.13 Å, where S had 6 Pb at 2.97 Å (of which 2 Pb are now 3.55 Å away), and lies 0.8 Å off the site, and one S atom has moved 1.0 Å towards the defect's site.", "At a charge of −1 the defect can capture an electron from the conduction-band bottom, which frees 0.60 eV. The atoms then move, by 2.2 amu^½ Å in mass-weighted distance, and give 0.16 eV to phonons, so the emission peaks at 0.44 eV. Of that relaxation, 0.09 eV is the correction for the cell's size, mostly for the ions' polarisation beyond it. The motion and its forces are only those within the cell. They relax too little within the cell for the phonons' energy to be told from noise, but by a classical estimate the band is 0.21 eV wide at half its height at 300 K. As it came, that energy is 16 meV, for a Huang–Rhys factor of 10.0, which is only for information. The two states' parabolas cross 0.31 eV up, which is the classical barrier to capture without light. Any error in HSE06's gap passes into these energies. With so little relaxation the barrier can't be told from noise either. In our tests of an earlier version of this method in GaN, emission peaks were 0.15 to 0.9 eV too low, or 4 to 26% of its gap.", "No sure result came of the search for a distortion that traps a hole at a charge of −2, so a lower state at a charge of −1 may have been missed.", "These further numbers aren't settled. By r²SCAN+rVV10's own states, at +2, +1, 0, −1 and −2, (0/−1) lies 0.10 eV inside the valence band. A carrier in a wide orbital is counted from its band edge there, and moves with it from r²SCAN to HSE06. The energy of so spread a hole depends on the cell. At its one k-point, the perfect crystal's highest filled level lies 0.35 eV below the valence-band top.", "These numbers aren't settled, and are only for information. With the Fermi level at the valence-band top, the formation energy came out at 2.15 eV or less at a charge of 0. A bound isn't a run's energy, but that of the next charge with a weakly bound carrier added.", "With the Fermi level at the valence-band top, the formation energy is 2.18 eV at a charge of +1. By these runs that charge is never stable, and in a larger cell the defect may not keep it.", "The chemical potentials rest on energies at 0 K in r²SCAN+rVV10, by our DFT code, of the elements, the host and any competing phases, each relaxed within its symmetry and searched for lower magnetic states in small cells. Those phases were picked from lists of known and predicted crystals by earlier calculations and learned potentials' estimates, so one may have been missed. Unmeasured cells that seem to be only the host with a little of the guest weren't counted."], "on HSE06": ["Our DFT code then relaxed the perfect cell and six of the defect's structures in HSE06, on the same lattice but without dispersion forces. The perfect cell's atoms hardly moved. The valence-band top is the perfect cell's highest level, moved by HSE06's step from its k-point to the true top, and the gap of 0.8 eV is HSE06's by our DFT code.", "At each structure's end our DFT code searched for a lower electronic state, with the net spin free. The atoms were held in that search, so it can miss a state that is lower only once they have moved. For the states that count it found none more than 0.03 eV lower.", "With r²SCAN+rVV10, VASP also relaxed the states that are stable or nearly so in a larger supercell, of 128 atoms whose images lie 16.8 Å apart, and corrected them likewise. That changed their energies by +0.51 eV at +2, +0.35 eV at +1, +0.32 eV at 0, +0.12 eV at −1 and −0.08 eV at −2. In that cell they and the perfect crystal were last relaxed with four k-points in place of one, which by itself changed their energies by up to 0.03 eV, except that a state with a trapped or a widely spread carrier kept one, and takes that change from a state without it. HSE06 wasn't run in that cell, and its energies at those charges are given the same changes. A still larger cell might move a level by up to as much again, either way. Any other charge takes the change of the nearest one that was repeated.", "As the Fermi level rises through the gap, the defect's charge goes from +2 to −1, then −2. (+2/−1) lies 0.08 eV above the valence-band top and 0.72 eV below the conduction-band bottom. It takes more than one electron at once, but there the charge +1 lies 0.05 eV higher and 0 lies 0.05 eV higher, so near that a negative U isn't shown. (−1/−2) lies 0.16 eV above the valence-band top and 0.64 eV below the conduction-band bottom.", "Counting from the valence-band top, the study from r²SCAN+rVV10's energies, in the same gap, has (0/−1) not settled; (−1/−2) at 0.20 eV.", "At a charge of −2, it has 6 Pb at 2.86 Å, where S had 6 Pb at 2.97 Å. At a charge of −1, with one unpaired electron, it has 6 Pb at 2.91 Å, where S had 6 Pb at 2.97 Å. At a charge of +2, it has 1 S at 2.31 Å and 3 Pb at 2.82 to 3.15 Å, where S had 6 Pb at 2.97 Å (of which 3 Pb are now 3.17 to 3.60 Å away), and lies 0.8 Å off the site, and one S atom has moved 1.1 Å towards the defect's site.", "The defect's own relaxation in HSE06 gained 0.04 eV at +2, 0.03 eV at +1, 0.02 eV at 0, 0.02 eV at −1 and 0.00 eV at −2.", "At a charge of −1 the defect can capture an electron from the conduction-band bottom, which frees 0.64 eV. The atoms then move, by 2.8 amu^½ Å in mass-weighted distance, and give 0.20 eV to phonons, so the emission peaks at 0.44 eV. Of that relaxation, 0.09 eV is the correction for the cell's size, mostly for the ions' polarisation beyond it. The motion and its forces are only those within the cell. By the forces that set off that motion, the phonons' mean energy is 16 meV, and so the Huang–Rhys factor is 13. That makes the band 0.13 eV wide at half its height in the cold, and 0.24 eV at 300 K. The two states' parabolas cross 0.24 eV up, which is the classical barrier to capture without light. Any error in HSE06's gap passes into these energies. Stiff modes rule the phonons' mean energy, so the Huang–Rhys factor is a lower bound. This hybrid's light, as it's calculated here, wasn't checked against measurement.", "That near the valence-band top, and at so high a charge, (+2/−1) may not lie in the gap at all, given the error of the correction for the cell's size. No sure result came of the search for a distortion that traps a hole at a charge of −2, so a lower state at a charge of −1 may have been missed."], "on DD-RSH-CAM": ["Our DFT code then relaxed the perfect cell and six of the defect's structures in DD-RSH-CAM, on the same lattice but without dispersion forces. The perfect cell's atoms hardly moved. The valence-band top is the perfect cell's highest level, moved by DD-RSH-CAM's step from its k-point to the true top, and the gap of 0.6 eV is DD-RSH-CAM's by our DFT code. DD-RSH-CAM's share of exact exchange falls from 100% at short range to 7% at long range, which is the inverse of the crystal's electronic permittivity, and is half way between at 0.4 Å.", "At each structure's end our DFT code searched for a lower electronic state, with the net spin free. The atoms were held in that search, so it can miss a state that is lower only once they have moved. For the states that count it found none more than 0.03 eV lower.", "With r²SCAN+rVV10, VASP also relaxed the states that are stable or nearly so in a larger supercell, of 128 atoms whose images lie 16.8 Å apart, and corrected them likewise. That changed their energies by +0.51 eV at +2, +0.35 eV at +1, +0.32 eV at 0, +0.12 eV at −1 and −0.08 eV at −2. In that cell they and the perfect crystal were last relaxed with four k-points in place of one, which by itself changed their energies by up to 0.03 eV, except that a state with a trapped or a widely spread carrier kept one, and takes that change from a state without it. DD-RSH-CAM wasn't run in that cell, and its energies at those charges are given the same changes. A still larger cell might move a level by up to as much again, either way. Any other charge takes the change of the nearest one that was repeated.", "As the Fermi level rises through the gap, the defect's charge goes from 0 to −1, then −2. (0/−1) isn't settled: at a charge of 0, a further hole may well be held like the one before it, but this method can't show by how much. (−1/−2) lies 0.10 eV above the valence-band top and 0.49 eV below the conduction-band bottom. It isn't known whether the defect can turn positive.", "Counting from the valence-band top, the study from r²SCAN+rVV10's energies, in HSE06's gap of 0.8 eV, has (0/−1) not settled; (−1/−2) at 0.20 eV. That puts (−1/−2) 0.60 eV below HSE06's conduction-band bottom.", "At a charge of −2, it has 6 Pb at 2.88 Å, where S had 6 Pb at 2.97 Å. At a charge of −1, with one unpaired electron, it has 6 Pb at 2.91 Å, where S had 6 Pb at 2.97 Å.", "At a charge of +2 it can rearrange, but the best such structure that was found misses being stable by 0.09 eV where it comes nearest: it has 1 S at 2.33 Å and 4 Pb at 2.84 to 3.16 Å, where S had 6 Pb at 2.97 Å (of which 2 Pb are now 3.57 Å away), and lies 0.8 Å off the site, and one S atom has moved 1.1 Å towards the defect's site.", "The defect's own relaxation in DD-RSH-CAM gained 0.03 eV at +2, 0.02 eV at +1, 0.01 eV at 0, 0.02 eV at −1 and 0.00 eV at −2.", "No sure result came of the search for a distortion that traps a hole at a charge of −2, so a lower state at a charge of −1 may have been missed.", "These further numbers aren't settled. By DD-RSH-CAM's own states, at +2, +1, 0, −1 and −2, (0/−1) lies 0.01 eV inside the valence band."]}, "run_times": ["HSE06 single point, with a search for lower states, in our DFT code, 2 runs (54 atoms): 59 to 236 s each on 8 vCPUs (AMD EPYC).", "HSE06 relaxation, with a search for lower states, in our DFT code, 7 runs (54 atoms): 85 to 2,874 s each on 8 vCPUs (AMD EPYC, Intel Xeon).", "HSE06 band edges of the host in our DFT code (2 atoms): 5 s on 16 vCPUs (AMD EPYC).", "DD-RSH-CAM single point, with a search for lower states, in our DFT code (54 atoms): 211 s on 8 vCPUs (AMD EPYC).", "DD-RSH-CAM relaxation, with a search for lower states, in our DFT code, 7 runs (54 atoms): 161 to 1,123 s each on 8 vCPUs (AMD EPYC, Intel Xeon).", "DD-RSH-CAM band edges of the host in our DFT code (2 atoms): 6 s on 16 vCPUs (AMD EPYC).", "HSE06 single point of a reference in our DFT code, 2 runs (2 to 32 atoms): 16 to 44 s each on 8 vCPUs (AMD EPYC).", "r²SCAN+rVV10 single point, with a search for lower states, in our DFT code, 3 runs (54 atoms): 108 to 160 s each on 8 vCPUs (Intel Xeon).", "r²SCAN+rVV10 single point of a reference in our DFT code, 2 runs (2 to 32 atoms): 5 to 8 s each on 8 vCPUs (Intel Xeon)."]}